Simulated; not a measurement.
{"material": "amorphous Ge₂₃Si₆Se₇₁", "nominal_atomic_percent": {"Ge": 23.0, "Se": 71.0, "Si": 6.0}, "how_its_cells_were_made": "A learned potential (a NEP) cooled 6 melts of about 100 atoms (starting temperature 1200 K) at 0.7 K/ps, under 0.3 GPa, and another, PET-MAD, annealed them. VASP, in r²SCAN+rVV10 without spin, then relaxed each glass's atoms and volume at 0 K. The melts were cooled under a load, which was chosen to bring six trial glasses near their measured densities. So fast a quench leaves more disorder than a real glass has, and the composition may really crystallise or unmix.", "cells": 6, "density": {"method": "The volume that VASP's r²SCAN+rVV10 gave after the learned potential's quench.", "known_error": "It was about 4% under the measured density in 32 chalcogenide glasses and films.", "g_per_cm3": 3.98}, "thermal_conductivity": {"method": "Calculated by the harmonic theory of Allen and Feldman, in r²SCAN+rVV10 without spin, by our plane-wave PAW DFT code. That relaxed each cell's atoms again at its volume, to 0.003 eV/Å, and found its force constants by perturbation theory, at 300 eV and Γ. They were interpolated to 4×4×4 wavevectors, with the long-ranged forces of the Born charges. A mode's diffusivity sums its couplings to the others by the heat flux, and we gave that sum's delta function a Gaussian's standard deviation of 0.42 meV, which is four spacings of the lower half of the modes. The modes have Bose–Einstein statistics, and the structure is frozen at every temperature. Anharmonicity, the long free paths of sound waves, any electrons' heat and a film's interfaces are left out.", "known_error": "It usually reads low, and it failed its check on changes. For about 35 chalcogenide glasses and films at room temperature, it gave a median of about 0.75 of the measured value, and 0.6 to 1.15 for eight in ten. Most bulk selenides read about 0.7, as did Ge₂Sb₂Te₅, the best-measured film, while one laboratory's films and two Te-rich glasses mostly read high. It followed the changes among bulk Ge–Ga–Se glasses, but among like tellurides it did worse than assuming none. Other temperatures are unchecked, and many such glasses soften or crystallise below 600 K.", "numerical_tests": "In tests on about ten chalcogenide cells, another k-point moved the value at 300 K by up to 4%, and the recommended 500 eV by about 1% at most. Leaving out the Born charges' forces lowered it by 2 to 6%. VASP's force constants, with our own sum, gave 7% more in one cell. Twice the atoms moved GeSe₂'s by −1 ± 3%.", "cautions": ["Some of these results are doubtful; see the notes after them."], "at_300_k_w_per_m_k": 0.137, "its_standard_error_over_the_cells": 0.002, "by_cell_at_300_k_w_per_m_k": {"1": 0.139, "2": 0.136, "3": 0.142, "4": 0.138, "5": 0.129, "6": 0.138}, "thermal_diffusivity_at_300_k_mm2_per_s": 0.11, "by_temperature_w_per_m_k": {"100 K": 0.121, "150 K": 0.13, "200 K": 0.134, "250 K": 0.136, "300 K": 0.137, "400 K": 0.138, "500 K": 0.139, "600 K": 0.139}, "notes_on_the_results": {"cautions": ["In cell 1, some interpolated modes away from Γ are imaginary, and are left out."]}}, "minimum_thermal_conductivity": {"method": "Cahill and Pohl's formula, for comparison, with the speeds of sound from Voigt's averages of VASP's r²SCAN+rVV10 elastic constants. For those a learned potential proposed how the ions follow a strain.", "known_error": "It reads high. For about 35 chalcogenides, the value at 300 K was a median 1.3 times the measured one, and 1.1 to 2.1 for eight in ten. Such cells' Young's moduli average about 14% under the measured ones, so the speeds are probably a little low.", "longitudinal_and_transverse_speeds_km_per_s": [2.08, 1.13], "at_300_k_w_per_m_k": 0.24, "at_high_temperature_w_per_m_k": 0.24}, "thermodynamics": {"method": "Our harmonic sums over the same r²SCAN+rVV10 modes of our DFT code, at constant volume.", "known_error": "They weren't checked against measurements. They leave out anharmonicity, expansion, the glass transition and the configurational entropy.", "heat_capacity_j_per_g_k": {"100 K": 0.216, "150 K": 0.263, "200 K": 0.289, "250 K": 0.303, "300 K": 0.312, "400 K": 0.321, "500 K": 0.326, "600 K": 0.329}, "vibrational_entropy_at_300_k_j_per_k_and_mole_of_atoms": 39.1, "zero_point_energy_mev_per_atom": 30.6}, "vibrations": {"method": "Our sums over the same harmonic r²SCAN+rVV10 modes and Allen–Feldman diffusivities of our DFT code, with the cells pooled. A participation ratio is 1 where all atoms share a mode's energy equally.", "known_error": "They weren't checked against measurements. In four cells of various glasses, VASP's wavenumbers agreed within about 5 cm⁻¹ (root mean square). So small a cell describes the lowest band poorly, and overstates a localised mode's participation ratio.", "columns": ["per cent of the modes", "their mean diffusivity in mm²/s", "per cent of the conductivity at 300 K", "their mean participation ratio at Γ", "per cent of the infrared intensity at Γ, by the Born charges of every cell"], "by_wavenumber_per_cm": {"0 to 50": [15.1, 0.296, 43.4, 0.43, 0.7], "50 to 100": [24.4, 0.153, 35.9, 0.44, 3.0], "100 to 150": [15.7, 0.073, 10.9, 0.35, 2.7], "150 to 200": [6.6, 0.013, 0.8, 0.11, 2.8], "200 to 250": [9.9, 0.013, 1.1, 0.09, 17.7], "250 to 300": [17.2, 0.045, 6.5, 0.17, 37.3], "300 to 350": [5.5, 0.024, 1.1, 0.11, 7.1], "350 to 400": [0.8, 0.011, 0.1, 0.02, 4.8], "400 to 450": [3.6, 0.012, 0.3, 0.03, 18.1], "450 to 500": [1.3, 0.007, 0.1, 0.03, 5.9]}}, "dielectric_response": {"method": "Perturbation theory in r²SCAN+rVV10 by our DFT code, on one shifted k-point, with the ions' part from the harmonic modes at Γ. One soft mode can dominate that part in a cell, so these are medians over every cell.", "known_error": "These weren't checked against measurements, and defect levels in a quenched cell's gap can inflate them. In 99 chalcogenide cells the electronic constant was a median 6% above that of a method in VASP, and the static one 9%. In cell 3, the program warned that the k-points may be too few for this response.", "electronic_dielectric_constant": 5.8, "static_dielectric_constant": 8.0, "mean_born_charges_e": {"Ge": 2.32, "Se": -0.94, "Si": 2.28}}, "run_times": ["r²SCAN+rVV10 relaxation, perturbation theory with a field and Allen–Feldman sums in our DFT code, 6 runs (100 atoms): 926 to 1,242 s each on 16 vCPUs (AMD EPYC)."]}